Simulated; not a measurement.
{"film": "Ru", "face": "Ru(0001)", "precursor": "Ru(CO)5", "co_reactants": ["CH3CH2OH"], "about": "A calculated cycle of thermal atomic layer deposition (ALD), in growth on one face of the film itself, so it says nothing of nucleation on another material. Its values are calculated, and use a measurement only where they say so. The precursor and the process may never have been tried, and volatility wasn't calculated. * marks an adsorbed species, (g) a gas and (s) a solid. Formulas show which atoms are joined, and no multiple bonds.", "caveat": "In rev-vdW-DF2's tests of this slab with Cl, CO and an adatom, a finer k-mesh than the energies' moved an energy of adsorption by up to 0.01 eV (0.5%), a wider cell (where the site was the same) by 0.01 eV (0.6%), and more held layers by 0.07 eV (3.3%), where the percentages are of those energies' mean size.", "series": ["Thermal ALD on Ru(0001) with CH3CH2OH, in which the metal's precursor changes", "Thermal ALD on Ru(0001) from Ru(CO)5, in which the co-reactant changes", "Thermal ALD from Ru(CO)5 and CH3CH2OH, in which the film or its face changes"], "conditions": "Ru(CO)5 at 10 Pa for 2 s, then CH3CH2OH at 100 Pa for 10 s, each followed by 5 s in vacuum.", "method": {"slab": "The slab was cut from the crystal at rev-vdW-DF2's lattice (a = 2.711, c = 4.276 Å), and is 6.4 Å thick, with its lowest 50% of atoms held.", "dft": "Plane-wave PAW DFT in our DFT code. Each adsorbed fragment and each step was calculated alone on a slab about 11 to 14 Å wide. Learned potentials proposed poses and paths, and rev-vdW-DF2 gave the structures and the adsorbates' harmonic vibrations. r²SCAN+rVV10, optB88-vdW and RPBE are single points on those. optB88-vdW is close kin to rev-vdW-DF2, so their agreement shows little. RPBE has no dispersion, and can leave a molecule unbound on those structures, which acts as a false barrier to its landing, so its kinetics means little for bulky precursors.", "network": "The steps were listed by rule: the loss of each ligand, the scissions of small fragments, chosen transfers of H and of ligands, and the ways to volatile products. A step outside that list may be faster. A metal complex or silane that any of our cycles doses is taken only in the pose in which it lands, even where a step makes it on the face. Some have a form that is lower by 0.2 to about 2 eV, so such a step can be far too slow. A larger ligand breaks down only by the one or two routes that a rough search with the learned potential PET-MAD found easiest, and takes H in one order. That choice matters: for one Ru precursor, adding other cycles' carbon fragments cut the growth 7 to 600 times, and the precursor's own deposition thousands of times.", "rates": "Harmonic transition-state theory, on the adsorbates' own modes less a saddle's lowest, with those under 50 cm⁻¹ raised to that, and ideal gases with their full entropy. There's no tunnelling, and equivalent paths count once. Diffusion and a molecule's landing in its adsorbed state are assumed to have no barrier. An atom joins or leaves a solid, with no barrier, as a bare adatom. On a flat face a lone one usually lies well above the solid, so the last ligand may leave more easily at a real step or island. A metal atom can also do so with one of the face's O, as at a kink, and in a further run with one halogen. Either can give etching, which may or may not be real. Where DFT's layers of a compound film's own elements, or of Al or Zn, gather into islands, atoms also pass straight between those and the solids, which can speed etching as well as growth, though a step's values are a lone adatom's. Other atoms first have to leave theirs.", "simulation": "Our own mean-field rate equations, with 15 sites a nm² and nothing fitted to measurements, ran from the clean face for up to 100 cycles. Residues can go on building up for thousands, so even a growth that isn't marked as still changing may later fall, or stop. By-products never return, one with a metal, Si or B but no C or H leaves no faster than its vapour pressure in that functional allows (where it isn't also a reactant, and the calculated solids and 100 Pa of O2 can make it up; RPBE's is often many powers of ten above the others', and can give false etching), and the face keeps its structure. In a cycle, residues stay on top and block the face, and a solid that their chemical potentials favour is only noted. The precursor was also run by itself, on the steps that all its cycles on this face share, and once more with its metal's carbides, nitrides, oxides and phosphides free to grow and one atomic layer of the film within reach. Any carbon of its own can also become graphite, with no barrier, in a third such run, and in no other. In those three its own O, and its N except on a nitride, are crowded as its other fragments are. No other solid has a surface of its own, so the model can miss the growth of an oxide that ends a real window. The cycles ended sooner only where they repeated exactly, or were very slow to integrate. Any others are marked as still changing if their deposit varied by over 5% plus 0.005 atoms a nm² in the last 30, unless they swing. A swing's mean can depend on the time steps. Bare foreign adatoms that are under 1e-20 a site name no solid, unless the face also holds islands of them, or bare carbon chains.", "crowding": "A fragment's binding weakens as in DFT's layers of it, or of one with the same two or more atoms other than H, and steeply beyond the densest, which a small cell can make too sharp for a large ligand. Any other, and NH3, is raised by the layer's spreading pressure times its van der Waals footprint, and if it's volatile by at most its binding. Any attraction in DFT's layers is left out, unless single atoms gather into islands. A gas with a calculated vapour pressure counts as volatile above 1e-4 Pa, a sharp switch that can itself start or stop the growth. Only this cycle's own layers lend their curves, so another cycle on this face may crowd the same fragment differently. A molecule that may lie on top of the layer takes almost no room, so one that evaporates slowly can pile up past a layer. A metal complex's saddle is raised as its reactants are, and any other by the mean of its two sides. There are no hydrogen bonds between unlike species, so NH3 and H2O are hindered too much. In 5678 of our rev-vdW-DF2 calculations of a fragment or a saddle in a layer of another, made after this rule was chosen, the mean rise was 0.52 eV, and 0.80 eV by this rule, whose mean error was 0.50 eV (77% of the rises' mean size). 40% of those layers were of O, CO, Cl or F, and 75% on pure metals. A full layer can jam, since a step's products need their whole size in it, which can give a false lack of growth. Growth can be very sensitive to those sizes: making one residue 7% smaller cut one cycle's a hundredfold, and giving fragments that differ only in H their own sizes, in place of one, moved some onsets by over 200 K, in several functionals alike. The model also assumes that H crowds only H, that bare metal atoms crowd only each other, that a co-reactant's own O, N, halogen, Si, B, Al or Zn species crowd only each other (but for O beside a halide or oxide precursor), and that all the rest crowd each other. In DFT's layers those groups do crowd each other. The assumption stands in for a real layer's defects and for reactions on top of it, so the groups' amounts can add up to more than a real face holds. One further run has a single group. Where a layer was calculated in two cells, and its lone fragment binds more strongly in the wider one than in the narrower, that gain is left out, as is any smaller repulsion."}, "checks_against_measurements": ["This model missed our pass mark against published processes (70% of each outcome right, and temperatures within 50 K, better than guessing their median and 75% in order). So did an earlier version, whose cases guided its changes. It ran at its own doses, on flat faces, and is fitted to no case, but wasn't built blind to any. Growth counted, self-limited or not, at any temperature that the paper tried, unless one foreign solid stayed favoured. The figures are rev-vdW-DF2's. Its new cases are too few for a pass. Of 6 processes that grew the metal, it grew it in 3, but all of those are just old cases with one more dose. In 6 that grew an oxide or a nitride, it grew no metal, but nothing else either. For 7 precursors, its temperatures of decomposition were a mean 219 K from the published ones (42% of the absolute temperature; +162 K with its sign), or 120 K (23%; +40 K) if their carbon can become graphite, against 85 K for guessing their median. Many of the published ones are only upper bounds, and one is disputed. On the old cases, which are no test of the changes, it grew the metal in 19 of the 24 that did (RPBE in 4, and rev-vdW-DF2 in 2 if every adsorbate crowds every other), and wrongly in 3 of the 11 that didn't. It was off by 78 K (16%; +58 K) in 18 lowest reported temperatures of growth, against 47 K for guessing, and by 267 K (50%; +255 K) in 8 of decomposition, or 126 K (24%; +37 K) with graphite, against 86 K. Temperatures outside 50 to 650 °C count as those ends, and without graphite 9 of the 15 precursors didn't decompose below 650 °C. Most of the processes that grew the metal burn the ligands of Ru, Rh or Ir, and none confirms the model's growth from a chloride, or of a silicide or an aluminide.", "Against the tabulated enthalpies of 26 whole reactions of 12 precursors (halides, carbonyls and RuO₄), for each molecule of precursor, the mean absolute error was 1.57 eV (47% of the mean size) in rev-vdW-DF2, 1.59 (47%) in r²SCAN+rVV10, 1.94 (57%) in optB88-vdW and 1.76 (52%) in RPBE. Every one was too far uphill in every method, so the methods' spread doesn't show this error. VASP repeated three of them in all but RPBE, and was a further 0.05 to 0.36 eV uphill (2% to 13% of the error). In rev-vdW-DF2, 93 differences between them of over 0.3 eV (5.1 on average) were 15% off, and 95% had the right sign. So rev-vdW-DF2 missed our pass mark (0.5 eV and 15%). For 3 that burn two precursors' ligands, the mean absolute error was 5.53 eV (8.9% of the mean size) in rev-vdW-DF2, 4.46 (7.1%) in r²SCAN+rVV10, 5.67 (9.1%) in optB88-vdW and 4.88 (7.8%) in RPBE. So rev-vdW-DF2 missed our pass mark (the same).", "Against 15 barriers of small molecules on Ru, Rh, Ir and NiAl, derived from measurements (three are those of functionals that match molecular beams, one of them RPBE), the mean absolute error was 0.41 eV (46% of the mean size) in rev-vdW-DF2, 0.50 (55%) in r²SCAN+rVV10, 0.35 (39%) in optB88-vdW and 0.16 (18%) in RPBE. On average rev-vdW-DF2 put the 7 from the gas 0.56 eV (77%) too low, the 5 splittings on the surface 0.29 eV (31%) too low and the 3 recombinations 0.28 eV (22%) too high. In rev-vdW-DF2, 29 differences between them of over 0.2 eV (0.87 on average) were 58% off, and 86% had the right sign. So rev-vdW-DF2 missed our pass mark (0.2 eV and 25%, with differences under 50% off and 85% right in sign). RPBE met it. Trends between faces are barely tested. No measured case had a halogen, a precursor or a large ligand, or was on Mo or a silicide.", "Against 9 binding energies of H, O and small molecules on Ru, Rh and Ir, derived from measurements, the mean absolute error was 0.33 eV (29% of the mean size) in rev-vdW-DF2, 0.49 (43%) in r²SCAN+rVV10, 0.33 (29%) in optB88-vdW and 0.29 (25%) in RPBE. In rev-vdW-DF2, all of them were too strong. RPBE's error is mostly that of NH₃ and two alkanes, which it binds too weakly or not at all. In rev-vdW-DF2, 7 differences between them of over 0.2 eV (0.61 on average) were 25% off, and 100% had the right sign. So rev-vdW-DF2 missed our pass mark (0.2 eV and 25%, with differences under 50% off and 85% right in sign). Trends between faces are barely tested. No measured case had a halogen, a precursor or a large ligand, or was on Mo or a compound."], "this_network": {"fragments": 49, "steps": {"with a saddle": 69, "with no saddle on their lowest proposed path": 3, "with an estimated top": 1}, "layers": 10}, "how_steps_are_given": "Each functional's list is the reaction energy and the barrier (electronic, in eV), and log10 of the rate constant per second at 200, 300 and 400 °C. All are for the bare face, and count from reactants that lie apart, so crowding changes them. A rate is the constant times each reactant's coverage, and a landing's is for one site at its dose's pressure. The bonds and the prefactor are rev-vdW-DF2's, and the prefactor goes with the electronic barrier at 300 °C. The lists of fastest steps rank only scissions, chosen transfers and desorption, and not additions or most other reverse steps, which may be faster.", "cycle": {"simulation": "rev-vdW-DF2's at 75 °C", "outcome": "unlimited growth", "its last cycle's balance for each Ru atom, to two figures, without traces but with side reactions, which an endless supply of gas can make huge": "Ru(CO)5(g) → Ru(s) + 5 CO(g)", "route": "One closed route along that cycle's net flows, for one unit of Ru. Others run beside it, so its net reaction needn't be the balance. On balance this route takes up no CH3CH2OH.", "net": {"reaction": "Ru(CO)5(g) → Ru(s) + 5 CO(g)", "electronic energy, and free energy at 200, 300 and 400 °C with each gas at 1 bar, in eV": {"rev-vdW-DF2": [3.42, 0.5, -0.06, -0.6], "r²SCAN+rVV10": [3.63, 0.71, 0.15, -0.39], "optB88-vdW": [3.33, 0.4, -0.15, -0.7], "RPBE": [3.18, 0.25, -0.3, -0.85]}, "agreement": "The functionals disagree on the sign at 300 °C, where they differ by up to 0.45 eV, or 273% of its mean size.", "by_other_methods": {"about": "Enthalpy at 298 K, partly from measurement. The gases and the solid's free atoms are in each method, in Gaussians, with rev-vdW-DF2's vibrations. The atoms condense by their elements' measured enthalpies of sublimation (CRC Handbook, 2000), and a compound forms from its elements in rev-vdW-DF2. It has no spin–orbit coupling, whose lowering of a heavy atom would put deposition further downhill. No rate or simulation uses it. Against the tabulated enthalpies of 12 reductions of gaseous halides and oxides by H₂, the mean absolute error was 0.46 eV (20% of the mean size) in ωB97M-V, 0.55 (23%) in ωB97M(2) and 0.35 (15%) in CCSD(T). So ωB97M-V missed our pass mark (0.5 eV and 15%). On the 26 reactions by which the slabs' methods were checked, the mean absolute error was 0.72 eV (21% of the mean size) in ωB97M-V, 0.85 (25%) in ωB97M(2) and 0.32 (9.4%) in CCSD(T). On the 3 that burn ligands, the mean absolute error was 1.68 eV (2.7% of the mean size) in ωB97M-V, 1.68 (2.7%) in ωB97M(2) and 0.32 (2.1%) in CCSD(T) (on the 1 that gave a value). No scored case had Rh or Ir.", "enthalpy_at_25_°C_eV": {"CCSD(T)": 1.84, "ωB97M-V": 1.41, "ωB97M(2)": 2.31}}}, "doses": [{"dose": "Ru(CO)5", "sum": "Ru(CO)5(g) → Ru(s) + 5 CO(g)", "steps": [{"step": "Ru(CO)5(g) → Ru(CO)5*", "rev-vdW-DF2": [-4.55, 0.0, 3.7, 3.7, 3.6], "r²SCAN+rVV10": [-5.32, 0.0, 3.7, 3.7, 3.6], "optB88-vdW": [-4.32, 0.0, 3.7, 3.7, 3.6], "RPBE": [-2.15, 0.0, 3.7, 3.7, 3.6]}, {"step": "Ru(CO)5* → Ru(CO)4* + CO*, with no saddle by assumption", "note": "Many starts of Ru(CO)5* fell apart as they relaxed on the learned potential PET-MAD, so the simulation lets it split and rejoin with no saddle, beside any path that has one. DFT didn't test that.", "reaction_energy_eV": {"rev-vdW-DF2": -0.22, "r²SCAN+rVV10": -0.18, "optB88-vdW": -0.19, "RPBE": -0.45}}, {"step": "Ru(CO)4* → Ru(CO)3* + CO*", "rev-vdW-DF2": [-0.49, 0.24, 11.0, 11.5, 11.9], "r²SCAN+rVV10": [-0.46, 0.36, 9.8, 10.5, 11.0], "optB88-vdW": [-0.59, 0.1, 12.5, 12.8, 12.9], "RPBE": [-0.72, 0.0, 13.0, 13.1, 13.1], "bonds_at_the_saddle": "Ru–O 2.75 Å", "log10_prefactor": 13.6}, {"step": "Ru(CO)3* → Ru(CO)2* + CO*", "note": "Its top isn't a converged saddle, but is held where a learned potential's was.", "rev-vdW-DF2": [-0.11, 0.21, 11.0, 11.3, 11.6], "r²SCAN+rVV10": [-0.18, 0.24, 10.7, 11.1, 11.4], "optB88-vdW": [-0.08, 0.23, 10.8, 11.2, 11.5], "RPBE": [-0.05, 0.26, 10.4, 10.9, 11.2], "log10_prefactor": 13.2}, {"step": "Ru(CO)2* → Ru(CO)* + CO*", "rev-vdW-DF2": [0.18, 0.41, 9.1, 9.9, 10.5], "r²SCAN+rVV10": [0.25, 0.51, 8.0, 9.0, 9.7], "optB88-vdW": [0.07, 0.33, 10.0, 10.6, 11.1], "RPBE": [-0.23, 0.13, 12.1, 12.4, 12.6], "bonds_at_the_saddle": "Ru–O 3.27 Å", "log10_prefactor": 13.5}, {"step": "Ru(CO)* → Ru* + CO*", "rev-vdW-DF2": [-0.19, 0.27, 10.0, 10.5, 10.9], "r²SCAN+rVV10": [-0.21, 0.27, 9.9, 10.5, 10.8], "optB88-vdW": [-0.22, 0.26, 10.1, 10.5, 10.9], "RPBE": [-0.22, 0.31, 9.6, 10.2, 10.6], "bonds_at_the_saddle": "Ru–C 2.84 Å", "log10_prefactor": 12.9}, {"step": "CO* → CO(g)", "times": "5", "rev-vdW-DF2": [2.03, 2.03, -5.3, -1.7, 0.8], "r²SCAN+rVV10": [2.22, 2.22, -7.3, -3.4, -0.6], "optB88-vdW": [1.99, 1.99, -4.8, -1.3, 1.1], "RPBE": [1.65, 1.65, -1.2, 1.7, 3.7], "log10_prefactor": 16.2}, {"step": "Ru* → Ru(s)", "reaction_energy_eV": {"rev-vdW-DF2": -1.34, "r²SCAN+rVV10": -1.37, "optB88-vdW": -1.26, "RPBE": -1.24}}]}]}, "competing_reactions": {"fastest_steps_of_each_reactant_and_ligand": {"Ru(CO)5*": [{"step": "Ru(CO)5* → Ru(CO)4* + CO*", "rev-vdW-DF2": [-0.22, 0.04, 12.5, 12.6, 12.6], "r²SCAN+rVV10": [-0.18, 0.08, 12.0, 12.2, 12.3], "optB88-vdW": [-0.19, 0.01, 12.8, 12.8, 12.8], "RPBE": [-0.45, 0.0, 13.0, 13.1, 13.1], "bonds_at_the_saddle": "Ru–O 2.89 Å", "log10_prefactor": 12.9}, {"step": "Ru(CO)5* → Ru(CO)5(g)", "rev-vdW-DF2": [4.55, 4.55, -28.8, -20.4, -14.5], "r²SCAN+rVV10": [5.32, 5.32, -37.0, -27.1, -20.2], "optB88-vdW": [4.32, 4.32, -26.4, -18.4, -12.8], "RPBE": [2.15, 2.15, -3.3, 0.7, 3.5], "log10_prefactor": 19.6}], "CH3CH2OH*": [{"step": "CH3CH2OH* → CH3CH2OH(g)", "rev-vdW-DF2": [0.83, 0.83, 8.0, 9.4, 10.3], "r²SCAN+rVV10": [1.02, 1.02, 6.0, 7.8, 9.0], "optB88-vdW": [0.88, 0.88, 7.5, 9.0, 10.0], "RPBE": [0.03, 0.03, 13.0, 13.1, 13.1], "log10_prefactor": 16.7}, {"step": "CH3CH2OH* → CH3CH2O* + H*", "rev-vdW-DF2": [-0.75, 0.72, 7.4, 8.4, 9.0], "r²SCAN+rVV10": [-0.83, 0.77, 6.9, 7.9, 8.6], "optB88-vdW": [-0.7, 0.77, 6.9, 7.9, 8.6], "RPBE": [-0.54, 0.85, 6.0, 7.1, 8.0], "bonds_at_the_saddle": "O–H 1.43 Å", "log10_prefactor": 14.7}, {"step": "CH3CH2OH* → CH2CH2OH* + H*", "rev-vdW-DF2": [-0.26, 0.59, 7.1, 7.9, 8.5], "r²SCAN+rVV10": [-0.38, 0.56, 7.4, 8.2, 8.7], "optB88-vdW": [-0.11, 0.7, 5.9, 6.9, 7.7], "RPBE": [0.13, 0.87, 4.1, 5.5, 6.4], "bonds_at_the_saddle": "C–H 1.52 Å", "log10_prefactor": 13.1}], "CO*": [{"step": "CO* → CO(g)", "values": "as above"}, {"step": "CO* → C* + O*", "rev-vdW-DF2": [-0.25, 2.03, -8.7, -5.1, -2.5], "r²SCAN+rVV10": [-0.44, 2.07, -9.1, -5.4, -2.8], "optB88-vdW": [-0.18, 2.13, -9.8, -5.9, -3.2], "RPBE": [0.21, 2.42, -12.9, -8.5, -5.4], "bonds_at_the_saddle": "C–O 1.77 Å", "log10_prefactor": 12.8}]}, "the_precursor_alone": {"about": "One dose and purge of the precursor on the clean face at 400 °C, in rev-vdW-DF2's simulation.", "gases_given_off_less_taken_up_per_nm2": {"CO(g)": 650000, "Ru(CO)5(g)": -130000}, "left_on_each_nm2": {}, "one_of_its_routes": "Ru(CO)5(g) → Ru(s) + 5 CO(g)", "steps": [{"step": "Ru(CO)5(g) → Ru(CO)5*", "values": "as above"}, {"step": "Ru(CO)5* → Ru(CO)4* + CO*, with no saddle by assumption", "values": "as above"}, {"step": "Ru(CO)4* → Ru(CO)3* + CO*", "values": "as above"}, {"step": "Ru(CO)3* → Ru(CO)2* + CO*", "values": "as above"}, {"step": "Ru(CO)2* → Ru(CO)* + CO*", "values": "as above"}, {"step": "Ru(CO)* → Ru* + CO*", "values": "as above"}, {"step": "CO* → CO(g)", "times": "5", "values": "as above"}, {"step": "Ru* → Ru(s)", "values": "as above"}]}, "by_thermodynamics": {"about": "Each reactant's most favourable overall reaction by itself or with the film, whatever its rate, among the calculated solids and this network's gases, by rev-vdW-DF2's free energy at 300 °C.", "Ru(CO)5": {"reaction": "Ru(CO)5(g) → Ru(s) + 5/2 C(s) + 5/2 CO2(g)", "electronic energy, and free energy at 200, 300 and 400 °C with each gas at 1 bar, in eV": {"rev-vdW-DF2": [-2.92, -3.33, -3.42, -3.5], "r²SCAN+rVV10": [-3.01, -3.42, -3.51, -3.6], "optB88-vdW": [-2.74, -3.15, -3.24, -3.33], "RPBE": [-2.17, -2.57, -2.67, -2.75]}, "agreement": "The functionals agree on the sign at 300 °C, where they differ by up to 0.84 eV, or 26% of its mean size."}, "CH3CH2OH": {"reaction": "CH3CH2OH(g) → 1/2 CO2(g) + 3/2 CH4(g)", "electronic energy, and free energy at 200, 300 and 400 °C with each gas at 1 bar, in eV": {"rev-vdW-DF2": [-0.68, -1.36, -1.48, -1.6], "r²SCAN+rVV10": [-0.68, -1.36, -1.48, -1.6], "optB88-vdW": [-0.71, -1.4, -1.52, -1.63], "RPBE": [-0.92, -1.61, -1.72, -1.84]}, "agreement": "The functionals agree on the sign at 300 °C, where they differ by up to 0.24 eV, or 15% of its mean size."}}, "decomposition_in_the_gas": {"method": "Single points in Gaussian bases in our DFT code, on PBE0-D3(BJ) structures, for the single steps that a search with the learned potential OrbMol-v2 found likeliest. Saddles have transition-state theory's rates, and bonds that break without one a ceiling, from rejoining at every collision. The rates are for 10 Pa of the vapour in 100 Pa of N2, and are forward ones alone, so less is lost where the products rejoin. Surfaces, chains and routes of several steps aren't counted, and can be far faster. Against 5 measured rates of silanes' and aluminium alkyls' eliminations at high pressure, the rates were off by a mean factor of 18.1 in ωB97M-V, 19.8 in PBE0-D3(BJ) and 86.0 in r²SCAN-D4. As free-energy barriers, in ωB97M-V, 8 differences between them of over 0.2 eV (0.68 on average) were 29% off, and 100% had the right sign. So ωB97M-V missed our pass mark (tenfold, with differences under 50% off and 85% right in sign). No transition metal's rate was checked, nor the slowing at low pressure. These rates aren't in the simulation.", "Ru(CO)5": {"fastest_at_400_°C": "Ru(CO)5 → Ru(CO)4 + CO", "log10 of a ceiling on the calculated channels' forward rate per second at 200, 300 and 400 °C": {"ωB97M-V": [3.6, 5.0, 5.8], "PBE0-D3(BJ)": [2.6, 4.4, 5.4], "r²SCAN-D4": [2.2, 4.2, 5.2], "ωB97M(2)": [2.8, 4.5, 5.4], "CCSD(T)": [3.7, 5.1, 5.8]}}, "CH3CH2OH": {"fastest_at_400_°C": "CH3CH2OH → C2H4 + H2O", "log10 of the calculated channels' forward rate per second at 200, 300 and 400 °C": {"ωB97M-V": [-16.4, -11.2, -7.5], "PBE0-D3(BJ)": [-16.1, -10.9, -7.2], "r²SCAN-D4": [-14.7, -9.7, -6.2], "ωB97M(2)": [-16.9, -11.6, -7.8], "CCSD(T)": [-17.1, -11.8, -7.9]}}}}, "simulated_growth": {"about": "Simulated every 25 °C. Growth is the metal's atoms a nm² in the last cycle, and counts from 0.15. It's unlimited, as in chemical vapour deposition, if it's over 30 or if a dose of the precursor by itself still deposits over a quarter as much after 200 to 1,900 s of it, on the shared steps, which lack any traps or routes that this cycle's add. That deposit may then still be changing, by tenfold or more. What one reactant deposits otherwise is named at about that share, and etching is a net loss of the metal. Such rates assume an endless supply of gas. Self-limited growth needn't be saturated, since the cycle may clear the residues that stop a reactant by itself. A window is where growth is self-limited, the metal's share of the deposit is within 9 at.% of the film's, the precursor doesn't go on depositing with its residues, and no foreign solid is named. One is named only if it's favoured at the end of every dose (in unlimited growth, of the precursor's), among the elements and the incomplete set of compounds, nearly all binary, that were calculated. The face also has to hold over one atom a nm² of each of its foreign elements, even if only in whole ligands, so a solid may be favoured within a window too. Of several, the one that gains most for each of its atoms is named, though another may be more stable. Where the cycles swing, and no solid passes that test in all of them, one that passes it in over half of them is named. All four functionals put every checked deposition from a halide, a carbonyl or RuO4 too far uphill, by about half of its enthalpy's mean size, so a lack of growth, or etching, may be false even where they agree.", "doubt": "The precursor's carbon has no sink in the model's main runs, so any that stays shuts the face, and limits the growth by assumption. A lack of deposition by the precursor alone, or a window's upper end, is therefore no sign that it's stable. In the other limit, if its carbon can also become graphite with no barrier, which may be too easy, the precursor alone first goes on depositing at 75 °C in rev-vdW-DF2. Only bare C atoms and chains become graphite, so any other fragments can jam the face, and delay that by over 100 K. At 200 °C in optB88-vdW the cycles don't settle, but swing, and their mean is given. Such swings need the model's uniform layer, and may not be real.", "rev-vdW-DF2": {"outcomes": {"50 °C": "no growth of Ru", "75 °C": "unlimited growth", "100 to 650 °C": "unlimited growth, with solid C favoured"}, "°C": [100, 150, 200, 250, 300, 350, 400], "Ru in a cycle": [3.2, 44, 140, 610, 1100, 8000, 9000], "Ru from the precursor alone, with no sink for its carbon": [3.2, 57, 1500, 20000, 130000, 140000, 130000], "Ru from the precursor alone, if its residues can form solids, and its carbon graphite, with no barrier": [3.2, 57, 1500, 20000, 130000, 140000, 130000], "still_changing_in_the_last_cycle": "150 to 200 °C", "C left in broken ligands by its first dose": [0, 0, 0, 0, 0, 0, 0], "at_50_°C_where_the_cycles_give_no_growth": {"left_on_each_nm2": {"Ru(CO)5*": 2.6, "CO*": 1.4, "Ru(CO)4*": 0.085}, "most_limiting_step": "CO* → CO(g), in the dose and purge of Ru(CO)5. Its barrier on the bare face is 2.03 eV. Made ten times faster both ways, it raises the growth a few cycles later from 0.097 to 0.29, the most of 4 tried that pile up no residue. Over the last 20 of 200 more cycles the mean growth is 0.29 with that haste, and 0.097 without."}}, "r²SCAN+rVV10": {"outcomes": {"50 to 75 °C": "no growth of Ru", "100 °C": "unlimited growth", "125 to 650 °C": "unlimited growth, with solid C favoured"}, "°C": [100, 150, 200, 250, 300, 350, 400], "Ru in a cycle": [0.16, 3.9, 12, 91, 470, 4000, 4600], "Ru from the precursor alone, with no sink for its carbon": [0.066, 5.2, 100, 2000, 22000, 130000, 130000], "Ru from the precursor alone, if its residues can form solids, and its carbon graphite, with no barrier": [0.066, 5.2, 100, 2000, 22000, 130000, 130000], "still_changing_in_the_last_cycle": "150 to 225 °C", "C left in broken ligands by its first dose": [0, 0, 0, 0, 0, 0, 0.009], "at_75_°C_where_the_cycles_give_no_growth": {"left_on_each_nm2": {"Ru(CO)5*": 3.2, "CO*": 0.065}, "most_limiting_step": "CO* → CO(g), in the dose and purge of Ru(CO)5. Its barrier on the bare face is 2.22 eV. Made ten times faster both ways, it raises the growth a few cycles later from 0.017 to 0.047, the most of 5 tried that pile up no residue. Over the last 20 of 200 more cycles the mean growth is 0.047 with that haste, and 0.017 without."}}, "optB88-vdW": {"outcomes": {"50 °C": "unlimited growth", "75 to 650 °C": "unlimited growth, with solid C favoured"}, "°C": [100, 150, 200, 250, 300, 350, 400], "Ru in a cycle": [5.4, 150, 1400, 18000, 52000, 57000, 19000], "Ru from the precursor alone, with no sink for its carbon": [5.5, 210, 4700, 50000, 140000, 140000, 130000], "Ru from the precursor alone, if its residues can form solids, and its carbon graphite, with no barrier": [5.5, 210, 4700, 50000, 140000, 140000, 130000], "still_changing_in_the_last_cycle": "150 to 175 °C", "where_the_layer_swings_from_cycle_to_cycle_so_that_the_last_ones'_mean_is_given": "200 °C", "C left in broken ligands by its first dose": [0, 0, 0, 0, 0, 0, 0]}, "RPBE": {"outcomes": {"50 to 150 °C": "unlimited growth", "175 to 650 °C": "unlimited growth, with solid C favoured"}, "°C": [100, 150, 200, 250, 300, 350, 400], "Ru in a cycle": [770, 15000, 130000, 150000, 140000, 140000, 130000], "Ru from the precursor alone, with no sink for its carbon": [770, 15000, 130000, 150000, 140000, 140000, 130000], "Ru from the precursor alone, if its residues can form solids, and its carbon graphite, with no barrier": [770, 15000, 130000, 150000, 140000, 140000, 130000], "C left in broken ligands by its first dose": [0, 0, 0, 0, 0, 0, 0]}, "rev-vdW-DF2, if every adsorbate crowds every other": {"50 °C": "no growth of Ru", "75 °C": "unlimited growth", "100 to 650 °C": "unlimited growth, with solid C favoured"}}, "one_simulated_cycle": {"about": "Cycle 41 of rev-vdW-DF2's simulation at 75 °C, on each nm². Only the largest amounts are given.", "doses": [{"dose": "Ru(CO)5", "gases_given_off_less_taken_up": {"CO(g)": 4.7, "Ru(CO)5(g)": -1.1}, "left_after_its_purge": {"CO*": 3.0, "Ru(CO)5*": 2.1, "Ru(CO)4*": 0.13}}, {"dose": "CH3CH2OH", "gases_given_off_less_taken_up": {"CO(g)": 0.62, "Ru(CO)5(g)": 0.038}, "left_after_its_purge": {"CO*": 5.0, "Ru(CO)5*": 1.5, "Ru(CO)4*": 0.14}}]}, "simulated_window_up_to_400_°C": {"rev-vdW-DF2": "none", "r²SCAN+rVV10": "none", "optB88-vdW": "none", "RPBE": "none", "agreement": "No functional has one.", "rev-vdW-DF2, if every adsorbate crowds every other": "none"}}